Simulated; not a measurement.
{"formula": "Li12UN6", "space_group": "R-3", "property": "band gap", "method": {"name": "HSE06, without phonons or spin–orbit coupling, but for the values that name the coupling", "program": "dft", "known_error": "In our three tests on gaps that end in an empty f level, HSE06 without spin–orbit coupling lay 0 to 1.1 eV above the measured optical gap."}, "notes": ["HSE06's band edges were sought on its k-mesh, at points where the ground state's bands lie at or near their edges, and where its own levels pointed to a narrower gap. So a place that symmetry doesn't fix is usually taken from those bands, and is only rough.", "The change that spin–orbit coupling makes to the gap is from HSE06 made self-consistent with it.", "Coordinates of k are in the reciprocal axes of the conventional cell.", "The remaining notes are on the crystal's structure and ground state.", "In our tests against measurement, r²SCAN bound U₂N₃ too strongly, by 0.12 to 0.15 eV per atom, though it had UN's formation energy right."], "structure": {"cell": {"a": 11.184, "c": 5.555}, "sites": [["Li", "18f", 0.0344, 0.1781, 0.3926], ["Li", "18f", 0.0437, 0.5786, 0.6564], ["U", "3a", 0, 0, 0], ["N", "18f", 0.033, 0.1765, 0.7673]], "relaxed_in": "r²SCAN", "starting_structure": "a guess, made by putting other elements into another crystal's structure, and relaxing or resizing it with learned potentials"}, "values": {"band_gap_eV": 2.61, "gap_type": "indirect", "valence_top_at": "near k = (0, 1, 0.05)", "conduction_bottom_at": "near k = (0, 0, 0.52)", "least_direct_gap_eV": 2.88, "least_direct_gap_at": "zone-boundary point k = (0.5, 0, 0.5)", "band_gap_with_spin_orbit_eV": 2.52, "least_direct_gap_with_spin_orbit_eV": 2.8}, "ground_state": {"method": "r²SCAN", "program": "dft", "energy_above_hull_meV_per_atom": 0, "band_gap_eV": 1.66, "band_gap_with_spin_orbit_eV": 1.53, "magnetic_order": "none"}, "run_times": {"this_property": ["HSE06 single point with band energies, 2 runs (19 atoms): 23 s (3×3×3 k-mesh, bands at 3 k-points) and 68 s (54 k-points, bands at 5 k-points) on 16 vCPUs (AMD EPYC).", "HSE06+SOC single point with band energies (19 atoms, 3×3×3 k-mesh, bands at 3 k-points): 1.7 min on 16 vCPUs (AMD EPYC).", "Together these used 51 vCPU-minutes."]}}